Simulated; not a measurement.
{"formula": "K6HBr5", "space_group": "C2/m", "property": "spin–orbit splittings at the band edges", "method": {"name": "r²SCAN with spin–orbit coupling", "program": "dft", "known_error": "In our tests on 11 semiconductors with no atom heavier than tellurium, r²SCAN's split-off energies were typically 5% under the measured ones (in Carrier and Wei, arXiv:cond-mat/0403409), while its gaps are usually too narrow, and its spin splittings have had only one test against measurement (Sakano et al., arXiv:1205.3005)."}, "notes": ["The bands, and so the gap, were made self-consistent with spin–orbit coupling, with no atom moved.", "The crystal has an inversion, which with time reversal keeps every level twofold, so no band's spins are split.", "Coordinates of k are in the reciprocal axes of the conventional cell.", "The remaining notes are on the crystal's structure and ground state.", "The gap in r²SCAN+rVV10 is typically 20 to 30% too narrow, by our tests."], "structure": {"cell": {"a": 7.888, "b": 13.649, "c": 7.876, "beta": 109.56}, "sites": [["K", "4i", 0.2343, 0, 0.7591], ["K", "8j", 0.2373, 0.1577, 0.2393], ["H", "2a", 0, 0, 0], ["Br", "2d", 0, 0.5, 0.5], ["Br", "4g", 0, 0.334, 0], ["Br", "4h", 0, 0.1715, 0.5]], "relaxed_in": "r²SCAN+rVV10", "starting_structure": "a calculated one from the Alexandria database"}, "values": {"r²SCAN_gap_without_the_coupling_eV": 4.31, "r²SCAN_gap_with_the_coupling_eV": 4.31, "valence_top_at": "near k = (0.5, 0, 0.17)", "conduction_bottom_at": "Γ", "valence_spin_splitting_meV": 0, "valence_spin_splitting_coefficient_α_eV_Å": 0, "conduction_spin_splitting_meV": 0, "conduction_spin_splitting_coefficient_α_eV_Å": 0}, "ground_state": {"method": "r²SCAN+rVV10", "program": "dft", "energy_above_hull_meV_per_atom": 18, "magnetic_order": "none"}, "notes_on_the_results": {"notes": ["Without the coupling, neither edge is a threefold level that lies clear of the other bands, so no split-off energy is given."]}, "run_times": {"this_property": ["r²SCAN single point, 2 runs (12 atoms): 5 s (3×3×3 k-mesh) and 15 s (96 k-points) on 4 vCPUs (Intel Xeon).", "r²SCAN single point with band energies (12 atoms, 3×3×3 k-mesh, bands at 81 k-points): 9 s on 16 vCPUs (Intel Xeon).", "r²SCAN single point with band energies (12 atoms, 3×3×3 k-mesh, bands at 38 k-points): 13 s on 4 vCPUs (Intel Xeon).", "r²SCAN+SOC single point with band energies (12 atoms, 3×3×3 k-mesh, with a search for the band edges over many further k-points): 12 s on 16 vCPUs (Intel Xeon).", "Together these used 7.8 vCPU-minutes."]}}